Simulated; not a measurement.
{"formula": "CeB6", "space_group": "Pm-3m", "property": "sound speeds, the Debye temperature, and rough estimates of the thermal conductivity", "method": {"name": "Christoffel's equation for sound, starting from the crystal as relaxed in PBE+D3", "program": "dft", "run_in": "PBE+D3", "by_quantity": ["Debye temperature, longitudinal speed of sound, transverse speed of sound: PBE+D3, from the elastic constants"], "in_general": "The elastic constants, from strained cells in the ground state's own method, give the speeds and the Debye temperature. Cahill's model gives the conductivity of a glass, and Slack's formula a rough one for the crystal, with no scattering calculated and the anharmonicity guessed from Poisson's ratio. In our test on 51 measured crystals, with r²SCAN's elastic constants, Slack's was typically off by a factor of 2.6, either way. The ground state's own program gives the stresses. Our own scripts fit the elastic constants to them, and apply the published formulas."}, "structure": {"cell": {"a": 4.084}, "sites": [["Ce", "1a", 0, 0, 0], ["B", "6f", 0.1983, 0.5, 0.5]], "relaxed_in": "PBE+D3", "starting_structure": "a measured one from the Crystallography Open Database"}, "values": {"longitudinal_sound_speed_of_a_polycrystal_in_km/s": 8.25, "shear_sound_speed_of_a_polycrystal_in_km/s": 4.97, "Debye_mean_of_the_sound_speeds_in_km/s": 5.29, "highest_sound_speed_in_any_direction_in_km/s": 10.02, "lowest_sound_speed_in_any_direction_in_km/s": 3.89, "acoustic_impedance_of_a_polycrystal_in_MRayl": 41.2, "Debye_temperature_from_the_elastic_constants_in_K": 738, "least_lattice_thermal_conductivity_at_300_K_by_Cahill's_model_in_W/(m_K)": 1.58, "lattice_thermal_conductivity_at_300_K_by_Slack's_formula_in_W/(m_K)": null}, "notes_on_the_results": {"notes": ["Sound, from the elastic constants by the DFT code's PBE+D3: in a polycrystal 8.25 km/s lengthwise and 4.97 in shear, from a bulk modulus of 176 GPa, a shear modulus of 124 GPa and a density of 5.00 g/cm³. Its acoustic impedance is 41.2 MRayl.", "The three waves' speeds in km/s are 10.02, 3.89 and 3.89 along a. Over all directions they range from 3.89 to 10.02.", "Debye temperature: 738 K, from a mean speed of 5.29 km/s, which is over the single crystal's directions and weights the slowest waves most.", "Cahill's model gives 1.58 W/(m K) at 300 K for the conductivity that its lattice would have as a glass, which is roughly the least that it could have.", "In PBE+D3 it is a metal, whose electrons carry and scatter heat, so Slack's estimate is left out."]}, "run_times": {"this_calculation": ["PBE+D3 relaxation in a fixed cell for the elastic constants, 5 runs (14 atoms, 2,601 k-points, spin-polarised): from 47 s (3 steps) to 8.0 min (6 steps) on 16 vCPUs, summing to 20 min."]}}